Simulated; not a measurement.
{"series": "Loss of a proton from M(II) with 2 × pyrazole, at a net charge of +2", "what_changes": "the element M", "about": "These values are gathered from the members' own records, and the series may have further members that aren't given here. A pair of members is compared in the methods that have both. The methods disagree on it if two put it in opposite orders, each by more than any stated margin, and it's otherwise too close to tell if one is within that margin. Signs are counted likewise. A percentage is null where the mean size is within the margin. Agreement between methods doesn't show that they're right.", "quantities": [{"quantity": "pKa, with 12 outer waters", "methods_and_checks": ["Single points in def2-TZVPD and SMD water, with any CCSD(T) in a local approximation (DLPNO) and near its basis limit, on B3LYP-D4's structures and vibrations of the lowest forms that a learned potential proposed, at 25 °C. Any CCSD(T) has ωB97M-V's outer waters. All methods share their arrangements, which scatter by about 6 kJ/mol a solute, so small differences between members may be chance. Against 183 pKa values of complexes and oxoacids that were measured, or follow from measured constants, ωB97M-V's values with 12 outer waters were 1.6 powers of ten off on average (26% of their mean size), with a mean error of −0.3. The other methods' average misses were: PBE0-D3(BJ) 2.2, r²SCAN-D4 2.6, CCSD(T) 2.1 (on 81). Between like-charged cases that differ only in the ion or the ligand, the 1548 changes were off by 55% of their measured mean size, and 90% of the 1221 of a power of ten or more had the right sign. Within one oxidation state, the 563 changes were off by 80% of their measured mean size, and 85% of the 362 of a power of ten or more had the right sign. The check of ωB97M-V, whose marks were 2 powers of ten, 50% and 85%, was missed. "], "members": [{"member": "Co", "note": "[Co(C₃H₄N₂)₂(H₂O)₄]²⁺ ⇌ [Co(C₃H₄N₂)₂(OH)(H₂O)₃]⁺ + H⁺.", "ωB97M-V": 10.5, "PBE0-D3(BJ)": 8.9, "r²SCAN-D4": 7.3}, {"member": "Ni", "note": "[Ni(C₃H₄N₂)₂(H₂O)₄]²⁺ ⇌ [Ni(C₃H₄N₂)₂(OH)(H₂O)₃]⁺ + H⁺.", "ωB97M-V": 9.1, "PBE0-D3(BJ)": 7.0, "r²SCAN-D4": 5.9}, {"member": "Cu", "note": "[Cu(C₃H₄N₂)₂(H₂O)₄]²⁺ ⇌ [Cu(C₃H₄N₂)₂(OH)(H₂O)₂]⁺ + H₂O + H⁺.", "ωB97M-V": 7.4, "PBE0-D3(BJ)": 4.7, "r²SCAN-D4": 3.2}, {"member": "Zn", "note": "[Zn(C₃H₄N₂)₂(H₂O)₄]²⁺ ⇌ [Zn(C₃H₄N₂)₂(OH)(H₂O)₂]⁺ + H₂O + H⁺.", "ωB97M-V": 6.9, "PBE0-D3(BJ)": 4.5, "r²SCAN-D4": 4.4}], "agreement": {"margin": 0.5, "all methods": {"on_each_member's_sign": {"agree": 4, "disagree": 0}, "on_each_pair's_order": {"agree": 5, "disagree": 0, "too_close_to_tell": 1}}, "PBE0-D3(BJ) against ωB97M-V": {"on_each_member's_sign": {"agree": 4, "disagree": 0}, "on_each_pair's_order": {"agree": 5, "disagree": 0, "too_close_to_tell": 1}, "mean_difference": -2.2, "mean_absolute_difference_as_percent_of_the_mean_size": 26.0, "mean_absolute_difference_in_changes_between_members_as_percent_of_their_mean_size": 28.8}, "r²SCAN-D4 against ωB97M-V": {"on_each_member's_sign": {"agree": 4, "disagree": 0}, "on_each_pair's_order": {"agree": 5, "disagree": 0, "too_close_to_tell": 1}, "mean_difference": -3.27, "mean_absolute_difference_as_percent_of_the_mean_size": 38.6, "mean_absolute_difference_in_changes_between_members_as_percent_of_their_mean_size": 40.8}}}, {"quantity": "pKa, with no outer waters", "methods_and_checks": ["Single points in def2-TZVPD and SMD water, with any CCSD(T) in a local approximation (DLPNO) and near its basis limit, on B3LYP-D4's structures and vibrations of the lowest forms that a learned potential proposed, at 25 °C. Each species' form was chosen by ωB97M-V, allowing for outer waters, and so needn't be its lowest without them, or in another method. Against 184 pKa values of complexes and oxoacids that were measured, or follow from measured constants, ωB97M-V's values with no outer waters were 3.7 powers of ten off on average (61% of their mean size), with a mean error of −1.6. The other methods' average misses were: PBE0-D3(BJ) 3.7, r²SCAN-D4 3.6, LC-ωPBE-D3(BJ) 3.8, CCSD(T) 4.3 (on 98). Between like-charged cases that differ only in the ion or the ligand, the 1583 changes were off by 91% of their measured mean size, and 87% of the 1256 of a power of ten or more had the right sign. Within one oxidation state, the 564 changes were off by 118% of their measured mean size, and 85% of the 363 of a power of ten or more had the right sign. The check of ωB97M-V, whose marks were 2 powers of ten, 50% and 85%, was missed. "], "members": [{"member": "Co", "note": "[Co(C₃H₄N₂)₂(H₂O)₄]²⁺ ⇌ [Co(C₃H₄N₂)₂(OH)(H₂O)₃]⁺ + H⁺.", "ωB97M-V": 8.9, "PBE0-D3(BJ)": 11.7, "r²SCAN-D4": 9.5, "LC-ωPBE-D3(BJ)": 11.9}, {"member": "Ni", "note": "[Ni(C₃H₄N₂)₂(H₂O)₄]²⁺ ⇌ [Ni(C₃H₄N₂)₂(OH)(H₂O)₃]⁺ + H⁺.", "ωB97M-V": 8.4, "PBE0-D3(BJ)": 10.5, "r²SCAN-D4": 9.0, "LC-ωPBE-D3(BJ)": 11.0}, {"member": "Cu", "note": "[Cu(C₃H₄N₂)₂(H₂O)₄]²⁺ ⇌ [Cu(C₃H₄N₂)₂(OH)(H₂O)₂]⁺ + H₂O + H⁺.", "ωB97M-V": 4.1, "PBE0-D3(BJ)": 6.2, "r²SCAN-D4": 4.3, "LC-ωPBE-D3(BJ)": 5.9}, {"member": "Zn", "note": "[Zn(C₃H₄N₂)₂(H₂O)₄]²⁺ ⇌ [Zn(C₃H₄N₂)₂(OH)(H₂O)₂]⁺ + H₂O + H⁺.", "ωB97M-V": 6.7, "PBE0-D3(BJ)": 8.5, "r²SCAN-D4": 8.1, "LC-ωPBE-D3(BJ)": 8.0}], "agreement": {"margin": 0.5, "all methods": {"on_each_member's_sign": {"agree": 4, "disagree": 0}, "on_each_pair's_order": {"agree": 5, "disagree": 0, "too_close_to_tell": 1}}, "PBE0-D3(BJ) against ωB97M-V": {"on_each_member's_sign": {"agree": 4, "disagree": 0}, "on_each_pair's_order": {"agree": 5, "disagree": 0, "too_close_to_tell": 1}, "mean_difference": 2.2, "mean_absolute_difference_as_percent_of_the_mean_size": 31.3, "mean_absolute_difference_in_changes_between_members_as_percent_of_their_mean_size": 18.6}, "r²SCAN-D4 against ωB97M-V": {"on_each_member's_sign": {"agree": 4, "disagree": 0}, "on_each_pair's_order": {"agree": 5, "disagree": 0, "too_close_to_tell": 1}, "mean_difference": 0.7, "mean_absolute_difference_as_percent_of_the_mean_size": 10.0, "mean_absolute_difference_in_changes_between_members_as_percent_of_their_mean_size": 22.4}, "LC-ωPBE-D3(BJ) against ωB97M-V": {"on_each_member's_sign": {"agree": 4, "disagree": 0}, "on_each_pair's_order": {"agree": 5, "disagree": 0, "too_close_to_tell": 1}, "mean_difference": 2.17, "mean_absolute_difference_as_percent_of_the_mean_size": 31.0, "mean_absolute_difference_in_changes_between_members_as_percent_of_their_mean_size": 36.6}}}]}